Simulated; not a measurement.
{"formula": "TlHCO2", "space_group": "Pnna", "property": "elastic stiffness", "method": {"name": "r²SCAN, from the stresses under strains of about 1% with the atoms relaxed, at 0 K", "program": "dft", "known_error": "In our tests of r²SCAN on semiconductors and insulators without moments, the bulk modulus was typically 6% from the measured one (167 crystals), and the shear modulus 4%, mostly too high (57)."}, "notes": ["The constants are the independent ones, in Voigt's notation, with x along a and y in the plane of a and b.", "The first three moduli are a polycrystal's, as Hill's means of Reuss's and Voigt's bounds, and they give the sound speeds and the Debye temperature. The hydrostatic bulk modulus is a single crystal's, in the limit of zero pressure. The minimum conductivity is Cahill's estimate of what vibrations alone would carry in the same solid fully disordered, at high temperature, and isn't the crystal's.", "Cahill's estimate counts every atom, as if the stiff vibrations within a molecule carried heat like the rest, so it may be far too high.", "An elastically stable crystal can still have unstable vibrations.", "The values leave out spin–orbit coupling.", "The remaining notes are on the crystal's structure and ground state.", "The gap in r²SCAN is typically 20 to 30% too narrow, by our tests.", "With spin–orbit coupling a gap in r²SCAN is usually too narrow, so it needn't be nearer the real one than the gap without."], "caution": "Some of these results are doubtful; see the notes after them.", "structure": {"cell": {"a": 6.759, "b": 7.926, "c": 5.814}, "sites": [["Tl", "4c", 0.25, 0, 0.2364], ["H", "4d", 0.6659, 0.25, 0.25], ["C", "4d", 0.8296, 0.25, 0.25], ["O", "8e", 0.0842, 0.6702, 0.592]], "relaxed_in": "r²SCAN", "starting_structure": "a calculated one from the Materials Project"}, "values": {"bulk_modulus_GPa": 12.7, "shear_modulus_GPa": 6.1, "young_modulus_GPa": 15.8, "poisson_ratio": 0.29, "elastically_stable": true, "elastic_constants_GPa": {"C11": 20.9, "C12": 6.9, "C13": 4.3, "C22": 22.5, "C23": 16.2, "C33": 20.0, "C44": 15.7, "C55": 3.6, "C66": 5.8}, "density_g_per_cm3": 5.32, "hydrostatic_bulk_modulus_GPa": 12.3, "bulk_modulus_bounds_GPa": [12.3, 13.1], "shear_modulus_bounds_GPa": [4.8, 7.4], "universal_anisotropy_index": 2.7, "bulk_over_shear_modulus": 2.08, "young_moduli_along_x_y_z_GPa": [18.7, 8.8, 8.3], "linear_compressibilities_along_x_y_z_per_TPa": [38.2, 6.34, 36.7], "longitudinal_sound_speed_km_per_s": 1.98, "transverse_sound_speed_km_per_s": 1.07, "mean_sound_speed_km_per_s": 1.2, "debye_temperature_K": 143, "minimum_lattice_thermal_conductivity_W_per_m_K": 0.37}, "ground_state": {"method": "r²SCAN", "program": "dft", "energy_above_hull_meV_per_atom": 106, "magnetic_order": "none"}, "notes_on_the_results": {"notes": ["The crystal is so anisotropic that its polycrystal's shear modulus, and what follows from that, is only a rough guide.", "The remaining notes are on the crystal's structure and ground state.", "The crystal's relaxation began in space group Pna2_1 with 20 atoms in the primitive cell, and ended within 0.03 Å of the higher symmetry of space group Pnna."]}, "run_times": {"this_property": ["r²SCAN relaxation in a fixed cell for the elastic constants, 7 runs (20 atoms, 72 k-points): from 7 s (1 step) to 28 s (8 steps) on 16 vCPUs (AMD EPYC), summing to 2.5 min."]}}